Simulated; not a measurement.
{"formula": "CoCuSn4", "space_group": "P4/mmm", "property": "magnetic ground state among collinear orders", "method": {"name": "r²SCAN", "program": "dft", "known_error": "On metals of V to Ni other than oxides and halides in our tests, it told rightly whether a magnet has a net moment or is an antiferromagnet in 82 of 96, made strong magnets' net moments 14% too large on average, and gave moments to 13 of 22 that have no magnetic order. Its competing phases and elements may have used any of our builds. Put on one zero, their energies agreed within 0.13 meV per atom in nine of ten, but about one magnetic run in fifty ended in another state."}, "notes": ["The moments are spins alone, and a site's is that within a sphere whose radius is about 0.4 of its atom's shortest bond.", "The values with spin–orbit coupling rest on a further run, with no atom moved and the spins started along c. All the others leave it out.", "r²SCAN puts the magnetic metals Cr, Fe and Co too low in energy beside many of their compounds, so one that has been made can seem unstable, most of all where that element is among its competing phases. r²SCAN puts grey tin, the reference for Sn, about 0.1 eV per atom too far below white tin, the metal (against the real difference in Mehl et al., arXiv:2010.07168). So a metal's formation energy can be about 0.1 eV too high for each Sn atom, as our fit to measured intermetallics also finds, with a wide scatter. That changes its energy above the hull only where elemental Sn is a competing phase.", "Plain r²SCAN's moments in the antiferromagnetic metals that we tested were about right where the measured ones are large, but 1 to 2 μB too high where those are about 2 μB or less. Plain r²SCAN also gives moments, small or large, to many metals that have no magnetic order."], "caution": "Some of these results are doubtful; see the notes after them.", "structure": {"cell": {"a": 4.442, "c": 6.283}, "sites": [["Co", "1a", 0, 0, 0], ["Cu", "1d", 0.5, 0.5, 0.5], ["Sn", "4i", 0, 0.5, 0.2434]], "relaxed_in": "r²SCAN", "starting_structure": "a calculated one from the Alexandria database"}, "values": {"magnetic_order": "antiferromagnetic", "kind_of_order_is_decided_in_this_method": true, "net_moment_μB_per_formula_unit": 0.0, "site_moments_μB": {"Co": [0.85, -0.85]}, "with_spin_orbit": {"sizes_of_spin_moments_μB": {"Co": 0.78}}, "without_it_on_the_same_k_points": {"sizes_of_spin_moments_μB": {"Co": 0.78}}, "list_of_orders": [{"order": "parallel spins", "energy_meV_per_magnetic_atom": 0}, {"order": "the ground state's order (spins opposed in all of the Co–Co pairs at 4.45 Å and none at 6.25 Å)", "energy_meV_per_magnetic_atom": 4.4}, {"order": "spins opposed in all of the Co–Co pairs at 4.45 Å and all at 6.25 Å", "energy_meV_per_magnetic_atom": 5.4}, {"order": "no moments", "energy_meV_per_magnetic_atom": 6.5}]}, "ground_state": {"method": "r²SCAN", "program": "dft", "energy_above_hull_meV_per_atom": 68}, "notes_on_the_results": {"notes": ["By their coarse meshes of k-points, the list's energies can be several meV off.", "Spins are opposed in all of the Co–Co pairs at 4.44 Å and in none at 6.28 Å. The spins form alternating (110) layers, 3.1 Å apart. DFT often gives a metal weak moments that the real one lacks, so this one's may not be real.", "This is the lowest state found from seven collinear starts. The list's distances and energies, per Co, are from rougher runs with fewer k-points, on the structure relaxed from parallel spins. With the two compared states relaxed and with the full k-points, this state lies 8.0 meV per Co below parallel spins."]}}